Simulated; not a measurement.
{"title": "Electromigration barriers: the Lu adatom on Al3Lu(100)", "crystal": {"formula": "Al3Lu", "structure": "L12", "space group": "Pm-3m (221)", "r²SCAN conventional cell's edges in Å, and its angles": [4.16, 4.16, 4.16, 90.0, 90.0, 90.0]}, "face": "An ideal cut, bare and relaxed, with no search for a reconstruction or segregation. It has Al and Lu outermost. Of this plane's 2 ideal cuts it's the lowest in r²SCAN, at the exact composition. Those cuts are all between whole layers. A face with only part of its top layer wasn't among them, and can be lower.", "method": "Plane-wave PAW DFT, in a periodic slab of 80 atoms, 8.5 Å thick, with its lowest layers held, about 15 Å of vacuum and a dipole correction, at the perfect crystal's lattice at 0 K, with no spin–orbit coupling or zero-point energy. The learned potential PET-MAD proposed the starting structures, and gives none of the values. Structures and vibrations are r²SCAN's, without spin, with 0.25 eV of Gaussian smearing and k-points about 0.19 Å⁻¹ apart. Energies are single points on an interpolated mesh that is twice as fine, extrapolated from 0.15 eV of smearing to none, each with a search for lower electronic and magnetic states at 0.27 Å⁻¹. PBEsol and RPBE take those structures, scaled to their own volumes of the crystal. The smooth cutoff's middle is 360 eV in r²SCAN and 360 eV in the others. The vibrations of form 2 were run separately, in 2 minutes on an H100, and aren't among its listed runs.", "lab_check": "This method missed its lab check. The main method differed from 11 measured barriers of a metal's own adatom, on faces of Al, Cu, Ir, Rh and W, by 22% on average (9 too high), and gave no value for 1 more. Our limit for passing is 20%. Vacancies, formation energies and compounds' faces are unchecked.", "our_tests": "In r²SCAN, on pure metals, larger slabs moved 47 defects' easiest barriers on average by 5% of their mean size (0.29 eV at most, and 8 by over 10%), their formation energies by 10% (0.22 eV, and 22), and 39 activation energies by 4% (0.28 eV, and 7). Denser k-points moved barriers and activation energies by under 1% on average, and δD's prefactor by up to twofold. Compounds' faces weren't tested so. A search can miss a lower form or route. ", "about": "As this defect travels it carries 1 Lu atom with it. A migration barrier is the highest saddle of the lowest route found on which the defect advances without end, over the lowest form that has the same atoms, which needn't lie on that route. How much it carries depends on its number too, so the activation energy adds its formation energy, with atoms taken from or given to the bulk. That is an effective energy at 300 °C, with the chemical potentials that the bulk's single defects set at the exact composition. δD is its number per area in equilibrium, with its vibrations' entropy, times its diffusion coefficient and an atom's volume, on a terrace with no steps or thermal expansion. Neither δD nor the activation energy is given where it forms for under 0.15 eV in this slab, since a face with so cheap a defect wouldn't stay as it was cut. Rates are from classical harmonic transition-state theory, with the forms in equilibrium with each other, and are poor for barriers under about 0.15 eV. All methods use r²SCAN's vibrations of all the free atoms, in which any mode under 0.7 THz counts as that, but for a saddle's unstable one. Diffusion is that of a walk on the listed hops. A hop with no prefactor of its own takes that of r²SCAN's limiting one, and a form with no vibrations of its own takes the entropy of r²SCAN's lowest. The walk's count of parallel paths can be threefold off. The temperatures stand for a working chip, an accelerated test and the hottest step in making its wiring, at zero pressure. The current's force isn't calculated here. Lengths are in Å, volumes in Å³, charges in e and moments in μB. Bader charges are rough, and are left out where the program found their basins unstable.", "search": {"about": "The potential tried the extra atom's hops, alone and in exchange with a neighbour. The defect could have at most two further misplaced atoms or empty sites, within about 5 Å, and no deeper than 1.6 Å. That width left out its displaced neighbours. A second search, from another seed, went on from the first. It sought no saddle over 7 eV. r²SCAN screened the likely hops by single points, and refined the lowest routes by climbing-image elastic bands.", "on the potential": {"forms": 3, "elastic bands": 35}, "in r²SCAN": {"single points": 5, "relaxations": 2, "elastic bands": 1}}, "supercell": [[8.3198, -8.3198, 0.0], [8.3198, 8.3198, 0.0], [0.0, 0.0, 23.0]], "top layers of the clean face, in r²SCAN": {"Al": {"mean Bader charge": -0.9}, "Lu": {"mean Bader charge": 1.29}}, "forms, with energies over each method's lowest": [{"form": 1, "energy, eV": {"r²SCAN": 0.0, "PBEsol": 0.03, "RPBE": 0.0}, "in r²SCAN": {"parts": [{"part": "Lu adatom", "height over the top": 2.3, "straight beneath": "Al, 2.8 down", "neighbours": {"Al": "1 at 2.77", "Lu": "4 at 3.65"}, "Bader charge": 0.27}], "structure": {"elements, in order": "Al24Lu8Al32Lu17", "positions": [[2.08, 2.08, 6.5], [2.08, 0.0, 8.58], [8.3198, -6.2399, 8.58], [6.2399, -2.08, 6.5], [6.2399, -4.1599, 8.58], [4.1599, -2.08, 8.58], [6.2399, 2.08, 6.5], [6.2399, 0.0, 8.58], [4.1599, 2.08, 8.58], [6.2399, 6.2399, 6.5], [6.2399, 4.1599, 8.58], [12.4798, -2.08, 8.58], [10.3998, -2.08, 6.5], [10.3998, -4.1599, 8.58], [8.3198, -2.08, 8.58], [10.3998, 2.08, 6.5], [10.3998, 0.0, 8.58], [8.3198, 2.08, 8.58], [2.08, -2.08, 6.5], [10.3998, 4.1599, 8.58], [8.3198, 6.2399, 8.58], [6.2399, -6.2399, 6.5], [14.5597, 0.0, 8.58], [12.4798, 2.08, 8.58], [0.0, 0.0, 6.5], [4.1599, -4.1599, 6.5], [4.1599, 0.0, 6.5], [4.1599, 4.1599, 6.5], [8.3198, -4.1599, 6.5], [8.3198, 0.0, 6.5], [8.3198, 4.1599, 6.5], [12.4798, 0.0, 6.5], [2.08, 2.08, 10.6831], [2.08, -0.0493, 12.7699], [8.2707, -6.2399, 12.77], [2.08, 2.08, 14.4976], [6.2399, -2.08, 10.7009], [6.2471, -4.1531, 12.8334], [4.1668, -2.0728, 12.8335], [6.2399, -2.08, 14.7615], [6.2404, 2.0799, 10.6923], [6.2327, -0.007, 12.8335], [4.2092, 2.08, 12.7699], [6.2447, 2.0799, 14.7495], [6.2399, 6.2399, 10.7009], [6.2327, 4.1669, 12.8334], [12.4867, -2.0872, 12.8334], [6.2399, 6.2399, 14.7615], [10.3998, -2.0795, 10.6924], [10.3998, -4.1108, 12.7699], [8.3129, -2.0873, 12.8334], [10.3998, -2.0753, 14.7495], [10.3998, 2.08, 10.7019], [10.3998, -0.004, 12.8158], [8.3159, 2.0799, 12.8158], [10.3998, 2.0799, 14.7237], [2.08, -2.0804, 10.6924], [10.3998, 4.1638, 12.8158], [8.313, 6.2471, 12.8335], [2.08, -2.0849, 14.7495], [6.2394, -6.2399, 10.6924], [14.567, -0.0069, 12.8335], [12.4837, 2.0799, 12.8158], [6.2351, -6.24, 14.7495], [-0.0059, -0.0059, 10.6805], [0.0542, 0.0541, 15.0098], [4.1602, -4.1597, 10.6948], [4.1544, -4.1655, 14.9788], [4.1659, -0.006, 10.6805], [4.1058, 0.0541, 15.0097], [4.1659, 4.1659, 10.6804], [4.1058, 4.1057, 15.0096], [8.3139, -4.154, 10.6804], [8.374, -4.2141, 15.0097], [8.3196, -0.0003, 10.6949], [8.3254, 0.0054, 14.9788], [8.3196, 4.1602, 10.6948], [8.3253, 4.1544, 14.9788], [12.48, -0.0003, 10.6948], [12.4742, 0.0055, 14.9788], [2.0795, 2.0788, 17.2663]]}}}, {"form": 2, "energy, eV": {"r²SCAN": 0.02, "PBEsol": 0.0, "RPBE": 0.02}, "in r²SCAN": {"parts": [{"part": "Lu adatom", "height over the top": 2.21, "straight beneath": "Al, 4.4 down", "neighbours": {"Al": "2 at 3.07", "Lu": "2 at 3.14"}, "moment": 0.39}], "its vibrations' entropy over form 1's, in k": -0.9, "its share of these defects at 300 °C": 0.36}}], "hops, with energies likewise": [{"hop": 1, "from form": 2, "to form": 1, "moves": ["Lu goes 2.08 Å"], "saddle, eV": {"r²SCAN": 0.11, "PBEsol": 0.1, "RPBE": 0.09}, "r²SCAN Vineyard prefactor from form 1, THz": 0.46}], "directions": {"in any direction": {"the hops in one period of r²SCAN's route, each in some orientation and sense": [1, 1], "limiting hop": {"r²SCAN": 1, "PBEsol": 1, "RPBE": 1}, "migration barrier, eV": {"r²SCAN": 0.11, "PBEsol": 0.1, "RPBE": 0.09, "spread": "0.01 eV, or 13% of their mean size"}, "activation energy, with its formation, eV": {"r²SCAN": 3.03, "PBEsol": 2.86, "RPBE": 2.62, "spread": "0.40 eV, or 14% of their mean size"}, "rates": {"r²SCAN unstable mode, i THz": 0.8, "r²SCAN Vineyard prefactor from form 1, in the fixed cell, THz": 0.46, "prefactor in a method with another limiting hop or lowest form, from r²SCAN's vibrations of those, as used, THz": {"PBEsol": 1.2}, "log10 of the passages over one such saddle each way, per second, over the number of defects in the lowest form": {"100 °C": {"r²SCAN": 10.2, "PBEsol": 10.7, "RPBE": 10.4, "spread": 0.5}, "300 °C": {"r²SCAN": 10.7, "PBEsol": 11.1, "RPBE": 10.8, "spread": 0.4}, "400 °C": {"r²SCAN": 10.9, "PBEsol": 11.3, "RPBE": 11.0, "spread": 0.4}}}, "log10 of the defect's own diffusion coefficient at 300 °C, in cm²/s": {"r²SCAN": -4.5, "PBEsol": -4.4, "RPBE": -4.4}, "log10 of δD, in cm³/s": {"100 °C": {"r²SCAN": -50.4, "PBEsol": -48.0, "RPBE": -44.8, "spread": 5.6}, "300 °C": {"r²SCAN": -36.2, "PBEsol": -34.6, "RPBE": -32.5, "spread": 3.7}, "400 °C": {"r²SCAN": -32.2, "PBEsol": -30.8, "RPBE": -29.0, "spread": 3.2}}, "limiting saddle, in r²SCAN": {"moving atoms": [{"element": "Lu", "off the straight line": 0.06, "neighbours": {"Al": "1 at 2.86, 1 at 3.82", "Lu": "2 at 3.27"}, "Bader charge": 0.32, "moment": 0.29}], "structure": {"elements, in order": "Al24Lu8Al32Lu17", "positions": [[2.08, 2.08, 6.5], [2.08, 0.0, 8.58], [8.3198, -6.2399, 8.58], [6.2399, -2.08, 6.5], [6.2399, -4.1599, 8.58], [4.1599, -2.08, 8.58], [6.2399, 2.08, 6.5], [6.2399, 0.0, 8.58], [4.1599, 2.08, 8.58], [6.2399, 6.2399, 6.5], [6.2399, 4.1599, 8.58], [12.4798, -2.08, 8.58], [10.3998, -2.08, 6.5], [10.3998, -4.1599, 8.58], [8.3198, -2.08, 8.58], [10.3998, 2.08, 6.5], [10.3998, 0.0, 8.58], [8.3198, 2.08, 8.58], [2.08, -2.08, 6.5], [10.3998, 4.1599, 8.58], [8.3198, 6.2399, 8.58], [6.2399, -6.2399, 6.5], [14.5597, 0.0, 8.58], [12.4798, 2.08, 8.58], [0.0, 0.0, 6.5], [4.1599, -4.1599, 6.5], [4.1599, 0.0, 6.5], [4.1599, 4.1599, 6.5], [8.3198, -4.1599, 6.5], [8.3198, 0.0, 6.5], [8.3198, 4.1599, 6.5], [12.4798, 0.0, 6.5], [2.08, 2.0807, 10.6832], [2.08, -0.036, 12.7994], [8.2918, -6.2379, 12.7868], [2.08, 2.0707, 14.6581], [6.2394, -2.0786, 10.6984], [6.2407, -4.1545, 12.8162], [4.1569, -2.0746, 12.8288], [6.2629, -2.0962, 14.7287], [6.2432, 2.0797, 10.6932], [6.2595, -0.0068, 12.8072], [4.188, 2.0819, 12.7867], [6.2724, 2.091, 14.7158], [6.2404, 6.2413, 10.6984], [6.2391, 4.1654, 12.8162], [12.4712, -2.0928, 12.82], [6.2168, 6.2236, 14.7288], [10.3998, -2.0822, 10.6954], [10.3998, -4.1582, 12.7996], [8.3285, -2.0928, 12.82], [10.3998, -2.0963, 14.7406], [10.3998, 2.0828, 10.7023], [10.3998, -0.0079, 12.8144], [8.3312, 2.0831, 12.8103], [10.3998, 2.0852, 14.7268], [2.08, -2.0751, 10.6871], [10.3998, 4.1792, 12.824], [8.3228, 6.2453, 12.8288], [2.08, -2.0247, 14.8561], [6.2366, -6.2402, 10.6932], [14.5401, -0.0068, 12.8072], [12.4685, 2.0831, 12.8103], [6.2073, -6.2288, 14.7159], [-0.002, -0.0024, 10.6923], [-0.0464, 0.025, 14.9604], [4.1566, -4.1555, 10.6927], [4.1482, -4.1472, 14.978], [4.1619, -0.0024, 10.6923], [4.2063, 0.025, 14.9604], [4.1618, 4.1605, 10.6828], [4.1379, 4.1096, 14.993], [8.318, -4.1594, 10.6828], [8.3419, -4.2102, 14.993], [8.3271, -0.0022, 10.6888], [8.3287, -0.002, 14.9722], [8.3231, 4.1643, 10.6927], [8.3316, 4.1726, 14.978], [12.4725, -0.0022, 10.6888], [12.4709, -0.002, 14.9722], [2.0803, 0.9256, 17.2778]]}}}}, "for reference, copper's adatom on (111), calculated alike": {"migration barrier, eV": {"r²SCAN": 0.05, "PBEsol": 0.05, "RPBE": 0.05}, "activation energy, with its formation, eV": {"r²SCAN": 0.94, "PBEsol": 0.99, "RPBE": 0.75}}, "doubts": ["Some of these results are doubtful; see the notes after them."], "notes_on_the_results": {"doubts": ["The search found other magnetic states, lower by up to 0.06 eV in r²SCAN. Their energies are used, but their structures weren't relaxed again. r²SCAN tends to overstate metals' magnetism."]}, "run_times": ["r²SCAN relaxation of the crystal, and its stresses in each functional, in the DFT code (4 atoms): 30 s on 16 vCPUs (AMD EPYC).", "r²SCAN relaxation of the clean face in the DFT code (10 atoms): 19 s on 16 vCPUs (Intel Xeon).", "r²SCAN relaxation (80 atoms): 17 s on 16 vCPUs (AMD EPYC).", "r²SCAN single point, with a search for lower electronic states, in the DFT code, 4 runs (80 to 81 atoms): 193 to 7,486 s each on 16 vCPUs (AMD EPYC, Intel Xeon).", "PBEsol single point, with a search for lower electronic states, in the DFT code, 4 runs (80 to 81 atoms): 92 to 252 s each on 16 vCPUs (AMD EPYC).", "RPBE single point, with a search for lower electronic states, in the DFT code, 4 runs (80 to 81 atoms): 113 to 941 s each on 16 vCPUs (AMD EPYC, AMD EPYC 9R45, Intel Xeon).", "r²SCAN vibrations in the DFT code (80 atoms): 268 s on 16 vCPUs (AMD EPYC).", "search for forms and paths on a learned potential, 2 runs (81 atoms): 417 to 525 s each on 16 vCPUs (AMD EPYC).", "r²SCAN single points on proposed structures in the DFT code, 2 runs (81 atoms): 14 s each on one H100.", "r²SCAN relaxation, 2 runs (81 atoms): 9 to 10 s each on one H100.", "r²SCAN climbing-image elastic band in the DFT code (81 atoms): 21 s on one H100.", "r²SCAN vibrations in the DFT code (81 atoms): 71 s on one H100.", "r²SCAN vibrations, for some of the atoms, in the DFT code, 2 runs (81 atoms): 107 to 119 s each on one H100."]}